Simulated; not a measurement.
{"formula": "Hg3Se2S", "space_group": "Cmc2_1", "property": "relaxed structure and formation energy", "method": {"name": "r²SCAN+rVV10", "program": "our DFT code", "known_error": "On compounds with a large volume per atom in our tests, it missed measured formation enthalpies by 0.06 eV per atom and volumes by 1.7% on average. Its competing phases and elements may have used any of our builds. Put on one zero, their energies agreed within 0.13 meV per atom in nine of ten, but about one magnetic run in fifty ended in another state."}, "notes": ["A learned potential took the relaxation's first steps, and DFT finished it. No distortion of lower symmetry was looked for, except any that an order of spins or orbitals brings, so the crystal may be unstable against one.", "The values with spin–orbit coupling rest on a further run, with no atom moved. All the others leave it out. In our tests on six compounds, our DFT code and VASP differed by 0.01 eV per atom on average in the coupling's effect on the formation energy.", "The hull is built from a list of measured and predicted phases of these elements, in the same method. Most of those were relaxed by a learned potential and then loosely by DFT, which in a few left the potential's cell as it was.", "A label such as Hg1 counts that element's sites, in the structure's order.", "The formation energy is relative to solid Hg, trigonal Se and orthorhombic S₈."], "caution": "Some of these results are doubtful; see the notes after them.", "values": {"formation_energy_eV_per_atom": -0.215, "energy_above_hull_meV_per_atom": 35, "cohesive_energy_eV_per_atom": 2.0, "band_gap_eV": 0.0, "states_at_fermi_level_per_eV_per_atom": 0.005, "unenhanced_sommerfeld_coefficient_mJ_per_K2_per_mol_of_atoms": 0.012, "density_g_per_cm3": 7.87, "volume_Å3_per_atom": 27.83, "magnetic_order": "none", "formation_energy_with_spin_orbit_eV_per_atom": -0.227, "band_gap_with_spin_orbit_eV": 0.0, "states_at_fermi_level_with_spin_orbit_per_eV_per_atom": 0.002, "dimensions_of_bonding": 3, "is_polar": true, "nearest_neighbours_Å": {"Hg–S": 2.55, "Hg–Se": 2.66}, "neighbours": {"Hg1": "2 S at 2.55 and 2.56 Å and 2 Se at 2.66 Å [HgS₂Se₂ tetrahedron, angles 106 to 113°]", "Hg2": "1 S at 2.55 Å and 3 Se (2 at 2.66 and 1 at 2.67 Å) [HgSSe₃ tetrahedron]", "Se": "4 Hg (3 at 2.66 and 1 at 2.67 Å)", "S": "4 Hg (3 at 2.55 and 1 at 2.56 Å)"}, "lowest_mixture_of_other_formulas": [{"formula": "HgSe", "space_group": "P3_221", "share_of_atoms": 0.667, "formation_energy_eV_per_atom": -0.254, "structure_is_from": "the Materials Project"}, {"formula": "HgS", "space_group": "P3_221", "share_of_atoms": 0.333, "formation_energy_eV_per_atom": -0.242, "structure_is_from": "the Materials Project"}], "energy_above_that_mixture_meV_per_atom": 35}, "structure": {"cell": {"a": 12.867, "b": 7.407, "c": 7.009}, "sites": [["Hg", "4a", 0, 0.1567, 0], ["Hg", "8b", 0.1621, 0.3294, 0.4802], ["Se", "8b", 0.1648, 0.3302, 0.8613], ["S", "4a", 0, 0.1639, 0.3638]], "relaxed_in": "r²SCAN+rVV10", "before_relaxation": {"source": "a calculated one from the Alexandria database", "space_group": "Cmc2_1", "cell": {"a": 13.097, "b": 7.559, "c": 7.137}, "sites": [["Hg", "4a", 0, 0.1567, 0], ["Hg", "8b", 0.1622, 0.3283, 0.483], ["Se", "8b", 0.1648, 0.3316, 0.8641], ["S", "4a", 0, 0.1634, 0.3655]]}}, "notes_on_the_results": {"notes": ["The states at the Fermi level are averaged over about 0.1 eV. The mesh of k-points doesn't resolve so few, so they and the Sommerfeld coefficient are only rough.", "Through its 2 Se and 2 S, Hg1 shares corners with 12 Hg (Hg–S/Se–Hg 109 to 111°). Through its 3 Se and 1 S, Hg2 shares corners with 12 Hg (Hg–S/Se–Hg 108 to 111°).", "The HgSe in the mixture lies 24 meV per atom below its usual form, which is in space group F-43m (COD 9000047).", "Another structure of this formula, one from Alexandria in space group Cc, lies 3 meV per atom below the crystal, which counts as a tie, and has nearly the same volume.", "No lower state came from starting with parallel spins.", "Any gap is under 0.05 eV, as the valence and conduction bands touch or nearly do. They are at most 0.01 eV apart.", "With spin–orbit coupling any gap is at most 0.02 eV.", "Its bands, in r²SCAN+rVV10, touch or overlap only slightly, and that functional can close a real gap."]}, "run_times": {"relaxation_and_ground_state": ["The learned potential PET-MAD, first guess at the structure, which DFT may not use (12 atoms): 11 s on 4 vCPUs (AMD EPYC).", "Our DFT code, r²SCAN+rVV10 single point, 2 runs (12 atoms): 23 s (90 k-points, light settings) and 38 s (36 k-points, spin-polarised) on 4 vCPUs (AMD EPYC).", "Our DFT code, r²SCAN+rVV10 single point, 3 runs (12 atoms): from 13 s (90 k-points, spin-polarised, light settings) to 17 s (256 k-points) on 16 vCPUs (AMD EPYC), summing to 45 s.", "Our DFT code, r²SCAN+rVV10 relaxation (12 atoms, 120 k-points, 5 steps): 24 s on 16 vCPUs (AMD EPYC).", "Our DFT code, r²SCAN+rVV10 single point with band energies, 2 runs (12 atoms, 128 k-points): 30 s (bands at 136 k-points) and 55 s (bands at 394 k-points) on 16 vCPUs (AMD EPYC).", "Our DFT code, r²SCAN+rVV10 single point with band energies, 2 runs (12 atoms, 128 k-points): 32 s (bands at 4 k-points) and 58 s (bands at 7 k-points) on 4 vCPUs (AMD EPYC).", "Our DFT code, r²SCAN+rVV10 single point with density of states (12 atoms, 64 k-points, 512-point k-mesh for the density of states): 46 s on 16 vCPUs (Intel Xeon).", "Our DFT code, r²SCAN+rVV10+SOC single point with density of states (12 atoms, 64 k-points, 512-point k-mesh for the density of states): 3.4 min on 16 vCPUs (AMD EPYC).", "Our DFT code, r²SCAN+rVV10+SOC single point with band energies (12 atoms, 64 k-points, bands at 12 k-points): 39 s on 16 vCPUs (AMD EPYC).", "Together these used 2.2 vCPU-hours."]}}